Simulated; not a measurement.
{"formula": "AlGeTe3", "space_group": "Cmc2_1", "property": "orbital make-up of the electronic states", "method": {"name": "r²SCAN+rVV10, with Löwdin's projections of the states", "program": "our DFT code", "known_error": "In our tests on 61 crystals, our DFT code and VASP agreed within 0.05 eV on a centre and 1 point on a share nine times in ten, but another choice of orbitals often changes a share by 10 to 60% of itself, and typically moves a centre by 0.1 eV, or by 0.3 for an early metal's d and 0.7 for a metal's p."}, "notes": ["Our DFT code projects the states on free atoms' orbitals, made orthogonal by Löwdin's method, and our own script averages over energy, so counts and shares are approximate.", "A shell's centre is the mean energy of the middle 80% of its filled states, over all its element's atoms, and its marks are the means around their 10% and 90% points. Its count includes its share of the bonds, so a formally empty shell has one too.", "Energies are from the Fermi level, and states are counted down to −17 eV. A shell may have gaps between its marks, so its centre is a mean and needn't be a level. Weight in a distant band can pull a mark far out, and the centre too.", "Densities of states are of both spins, and are converged to about 5%, except beside narrow peaks and in dips. Those at the Fermi level are averaged over about 0.1 eV, so beside a steep edge they take in its tail.", "The rest of the states lies in shells that aren't named, such as most elements' outer s, or in no orbital, as between the atoms.", "These states are calculated without spin–orbit coupling, which would split Te 5p."], "structure": {"cell": {"a": 4.061, "b": 21.45, "c": 6.9}, "sites": [["Al", "4a", 0, 0.1241, 0], ["Ge", "4a", 0, 0.3356, 0.0676], ["Te", "4a", 0, 0.0987, 0.3692], ["Te", "4a", 0, 0.2296, 0.8082], ["Te", "4a", 0, 0.4367, 0.3427]], "relaxed_in": "r²SCAN+rVV10", "starting_structure": "a calculated one from the Alexandria database"}, "values": {"filled_shells": {"Al 3p": {"electrons_per_atom": 1.9, "centre_eV": null, "lower_mark_eV": null, "upper_mark_eV": -1.4}, "Ge 4s": {"electrons_per_atom": 1.7, "centre_eV": -7.65, "lower_mark_eV": -12.0, "upper_mark_eV": -1.4}, "Ge 4p": {"electrons_per_atom": 2.3, "centre_eV": null, "lower_mark_eV": null, "upper_mark_eV": -1.5}, "Te 5s": {"electrons_per_atom": 1.7, "centre_eV": -10.91, "lower_mark_eV": -12.2, "upper_mark_eV": -6.0}, "Te 5p": {"electrons_per_atom": 4.2, "centre_eV": -2.42, "lower_mark_eV": -5.4, "upper_mark_eV": -0.6}}, "states_at_the_fermi_level_per_eV_per_atom": 0.47, "mean_states_per_eV_per_atom_in_ranges_from_the_fermi_level": {"−1.5 to 0 eV": 0.65, "−0.3 to 0 eV": 0.45, "0 to 0.3 eV": 0.34, "0 to 1.5 eV": 0.13}, "shares_at_the_fermi_level_percent": {"Te 5p": 76, "Ge 4s": 14, "Ge 4p": 3, "Al 3p": 2, "Te 5s": 1, "the rest": 3}, "states_at_the_fermi_level_per_eV_per_atom_of_its_element": {"Al 3p": 0.054, "Ge 4s": 0.34, "Ge 4p": 0.082, "Te 5s": 0.008, "Te 5p": 0.6}}, "ground_state": {"method": "r²SCAN+rVV10", "program": "our DFT code", "energy_above_hull_meV_per_atom": 76, "magnetic_order": "none"}, "notes_on_the_results": {"notes": ["Part of Al 3p lies far down, among the s bands, which pull its lower mark down to −11.5 eV, and can pull its centre too, which comes out at −4.97 eV, so neither is given as a value.", "Part of Ge 4p lies far down, among the s bands, which pull its lower mark down to −11.0 eV, and can pull its centre too, which comes out at −4.02 eV, so neither is given as a value.", "Within 1.5 eV of the Fermi level the density of states, per eV and atom and averaged over about 0.1 eV, is highest (0.89) at −1.00 eV. Within 1.5 eV of the Fermi level it is lowest (0.000) at +1.30 eV.", "The remaining notes are on the crystal's structure and ground state.", "The crystal lies 76 meV per atom above another structure of this formula, one built by analogy with a form of AlSiTe₃, in space group P-31m."]}, "run_times": {"this_property": ["Our DFT code, r²SCAN+rVV10 single point with density of states (10 atoms, 405 k-points, 2,890-point k-mesh for the density of states): 2.2 min on 16 vCPUs (AMD EPYC)."]}}